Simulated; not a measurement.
{"formula": "BaCO3", "space_group": "Pnma", "property": "relaxed structure and ground state", "method": {"name": "PBE0", "program": "dft", "in_general": "The crystal is relaxed with density functional theory in a plane-wave PAW code, using PBE0, a hybrid functional with a quarter of exact exchange, with spin. DFT starts from a learned potential's guess (PET-MAD or PET-OMat) where that lies near the starting structure, and from the starting structure too where the guess goes far. A few collinear magnetic orders are tried wherever a moment survives, and the relaxation keeps the starting symmetry unless such an order lowers it. All this is at 0 K, for perfectly ordered crystals, without zero-point energy, spin–orbit coupling, a Hubbard U or long-range dispersion forces. Here r²SCAN relaxes each crystal first and searches its magnetic orders. PBE0 then relaxes it again on a coarser k-mesh, and its energy is corrected to the usual mesh by the change that r²SCAN shows between the two. In HSE06, where we tested it, that leaves an error of about 2 meV per atom in an insulator, and up to 20 in a metal. Where both functionals give a crystal no moments and a gap of over 0.15 eV, and r²SCAN shows that the coarser mesh displaces its structure, that is corrected in the same way."}, "values": {"volume_Å3_per_atom": 15.41, "density_g_per_cm3": 4.25, "formation_energy_eV_per_atom": -2.382, "band_gap_eV": 7.05, "least_direct_gap_eV": 7.05, "magnetic_order": "none"}, "structure": {"cell": {"a": 6.502, "b": 5.314, "c": 8.921}, "sites": [["Ba", "4c", 0.2463, 0.25, 0.0838], ["C", "4c", 0.0782, 0.25, 0.7444], ["O", "4c", 0.0844, 0.25, 0.6007], ["O", "8d", 0.0788, 0.041, 0.8163]], "relaxed_in": "PBE0", "starting_structure": "a measured one from the Crystallography Open Database", "before_relaxation": {"space_group": "Pnma", "cell": {"a": 6.434, "b": 5.315, "c": 8.904}, "sites": [["Ba", "4c", 0.2456, 0.25, 0.0836], ["C", "4c", 0.0783, 0.25, 0.7444], ["O", "4c", 0.0894, 0.25, 0.5989], ["O", "8d", 0.082, 0.0399, 0.8168]]}}, "measured": ["Measured at an unlisted temperature: a = 6.434 Å, b = 5.315 Å and c = 8.904 Å (Antao and Hassan, The Canadian Mineralogist, 2009; COD 9013804). The relaxed volume is 1.2% larger. In the measured cell, the relaxed fractional coordinates put every atom within 0.04 Å of its measured place."], "notes_on_the_results": {"notes": ["Relaxed BaCO₃: space group Pnma, 20 atoms in the primitive cell, 15.41 Å³ per atom, 4.25 g/cm³", "Neighbours: Ba has 9 O at 2.75 to 2.88 Å. C has 3 O at 1.28 Å. O1 has 1 C at 1.28 Å and 3 Ba (1 at 2.75 and 2 at 2.88 Å). O2 has 1 C at 1.28 Å and 3 Ba (1 at 2.77, 1 at 2.83 and 1 at 2.85 Å). The shortest Ba–C distance is 3.22 Å.", "Formation energy: −2.382 eV per atom, from bcc Ba (space group Im-3m), graphite (space group P6_3/mmc) and O₂ molecules.", "Magnetism: no moments.", "r²SCAN had relaxed the crystal to 15.26 Å³ per atom.", "Band gap (PBE0): 7.05 eV, direct, at Γ. On this structure r²SCAN's gap is 5.00 eV, and direct."]}, "run_times": {"this_calculation": ["r²SCAN single point, 4 runs (20 atoms): from 3 s (12 k-points) to 17 s (120 k-points) on 4 vCPUs (AMD EPYC), summing to 43 s.", "r²SCAN relaxation (20 atoms, 36 k-points, 6 steps): 8 s on 16 vCPUs (AMD EPYC).", "PBE0 relaxation (20 atoms, 12 k-points, 5 steps): 56 s on 16 vCPUs (Intel Xeon).", "r²SCAN single point with band energies (20 atoms, 36 k-points, bands at 72 k-points): 19 s on 16 vCPUs (Intel Xeon).", "r²SCAN single point with band energies (20 atoms, 36 k-points, bands at 4 k-points): 8 s on 4 vCPUs (AMD EPYC).", "PBE0 single point (20 atoms, 24 k-points): 16 s on 16 vCPUs (Intel Xeon).", "Together these used 30 vCPU-minutes."]}}